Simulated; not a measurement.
{"formula": "TlLaIn2Cl6", "space_group": "R3", "property": "electric field gradients and quadrupole couplings", "method": {"name": "r²SCAN+rVV10", "program": "dft", "known_error": "In our tests on 74 crystals, 83 quadrupole couplings of various elements lay typically 10% from the measured ones, and within 25% four times in five, though small ones can be far off."}, "notes": ["The gradients are for atoms at rest. Vzz is the tensor's principal value of largest size. A coupling is the size of eQVzz/h, for the isotope's tabulated quadrupole moment Q (Stone, IAEA, INDC(NDS)-0833, 2021). A site's number counts its element's sites in the structure's order.", "Spin–orbit coupling is left out, which can move the gradients at and beside Tl and In. In our tests it moved some heavy elements' by next to nothing, and Bi's in Bi₂Se₃ by over half.", "We haven't compared a gradient at Tl with measurement, so the known error doesn't cover it.", "The remaining notes are on the crystal's structure and ground state.", "Without spin–orbit coupling, the gap in r²SCAN+rVV10 of a halide of Tl or Pb is typically about 10% too narrow.", "With spin–orbit coupling a gap in r²SCAN+rVV10 is usually too narrow, so it needn't be nearer the real one than the gap without."], "caution": "Some of these results are doubtful; see the notes after them.", "values": {"sites": {"Tl": {"Vzz_1e21_V_per_m2": 2.99, "asymmetry": 0.0}, "La": {"Vzz_1e21_V_per_m2": 5.81, "asymmetry": 0.0, "isotope": "139La", "quadrupole_coupling_size_MHz": 29.0, "highest_NQR_line_MHz": 6.2}, "In1": {"Vzz_1e21_V_per_m2": -5.66, "asymmetry": 0.0, "isotope": "115In", "quadrupole_coupling_size_MHz": 106, "highest_NQR_line_MHz": 17.6}, "In2": {"Vzz_1e21_V_per_m2": -0.149, "asymmetry": 0.0, "isotope": "115In", "quadrupole_coupling_size_MHz": 2.79, "highest_NQR_line_MHz": 0.464}, "Cl1": {"Vzz_1e21_V_per_m2": 2.53, "asymmetry": 0.22, "Vzz_axis": "at 29° to its shortest bond (to La)", "isotope": "35Cl", "quadrupole_coupling_size_MHz": 5.0, "highest_NQR_line_MHz": 2.52}, "Cl2": {"Vzz_1e21_V_per_m2": -2.97, "asymmetry": 0.98, "isotope": "35Cl", "quadrupole_coupling_size_MHz": 5.86, "highest_NQR_line_MHz": 3.36}}}, "structure": {"cell": {"a": 8.078, "c": 16.507}, "sites": [["Tl", "3a", 0, 0, 0], ["La", "3a", 0, 0, 0.467], ["In", "3a", 0, 0, 0.222], ["In", "3a", 0, 0, 0.7432], ["Cl", "9b", -0.0163, 0.5884, 0.1993], ["Cl", "9b", 0.0796, 0.4159, 0.0164]], "relaxed_in": "r²SCAN+rVV10", "starting_structure": "a calculated one from the Alexandria database"}, "ground_state": {"method": "r²SCAN+rVV10", "program": "dft", "energy_above_hull_meV_per_atom": 89, "magnetic_order": "none"}, "notes_on_the_results": {"notes": ["By Löwdin's projections, Cl1's p orbital along the axis of Vzz holds 1.77 electrons, and the two across it 1.83 each on average; Cl2's p orbital along the axis of Vzz holds 1.85 electrons, and the two across it 1.79 each on average. These counts move charge from anions to cations, so they compare only between sites with like neighbours, and to about 0.03 electron. In our tests an imbalance of under 0.2 electron followed the gradient poorly.", "Where the asymmetry is near 1, Vzz's sign and axis say little.", "The remaining notes are on the crystal's structure and ground state.", "The crystal's relaxation moved far from the starting structure."]}, "run_times": {"this_property": ["r²SCAN+rVV10 single point with electric field gradients (10 atoms, 5×5×5 k-mesh): 32 s on 4 vCPUs (Intel Xeon).", "r²SCAN+rVV10 single point (10 atoms, 5×5×5 k-mesh): 39 s on 4 vCPUs (Intel Xeon).", "Together these used 4.7 vCPU-minutes."]}}